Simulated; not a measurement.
{"formula": "Nb3V8Mo", "space_group": "P3m1", "property": "Bader charges", "method": {"name": "r²SCAN, with Bader's analysis of the density", "program": "our DFT code", "known_error": "In our tests on over 100 crystals, our DFT code's and VASP's mean charges of an element differed by 0.01 e in the median, and by about 0.3 e at most, in perchlorates, where our DFT code's match a calculation with all the electrons."}, "notes": ["Sites are numbered by element in the order of the structure's list, and are given only where an element's atoms differ by 0.05 e or more.", "A Bader charge is not an oxidation state: in a salt it's usually smaller, and in an alloy it also counts how the atoms share the space.", "Our own script averages the atoms' charges, and gives any maximum of the density on a bond between two like atoms of a non-metal or metalloid to those atoms.", "Electrons between the atoms, as in an electride, count as an atom's unless the density has a maximum there."], "structure": {"cell": {"a": 5.055, "c": 8.048}, "sites": [["Nb", "1a", 0, 0, 0], ["Nb", "1a", 0, 0, 0.3789], ["Nb", "1b", "1/3", "2/3", 0.5036], ["V", "1c", "2/3", "1/3", 0.4404], ["V", "1c", "2/3", "1/3", 0.9393], ["V", "3d", 0.4974, 0.5026, 0.1869], ["V", "3d", 0.8356, 0.1644, 0.6926], ["Mo", "1b", "1/3", "2/3", 0.8797]], "relaxed_in": "r²SCAN", "starting_structure": "a calculated one from the Alexandria database"}, "values": {"mean_charges_e": {"Nb": 0.46, "V": -0.11, "Mo": -0.54}, "charges_of_unlike_sites_e": {"Nb1": 0.52, "Nb2": 0.42, "Nb3": 0.45, "V1": -0.25, "V2": -0.11, "V3": -0.1, "V4": -0.06}, "mean_basin_volumes_Å3": {"Nb": 16.7, "V": 13.5, "Mo": 19.7}}, "ground_state": {"method": "r²SCAN", "program": "our DFT code", "energy_above_hull_meV_per_atom": 19, "magnetic_order": "none"}, "run_times": {"this_property": ["Our DFT code, r²SCAN single point with Bader charges (12 atoms, 600 k-points): 83 s on 4 vCPUs (AMD EPYC)."]}}